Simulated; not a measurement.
{"formula": "CaIr2Al9", "space_group": "P6/mmm", "property": "relaxed structure and formation energy", "method": {"name": "r²SCAN", "program": "dft", "known_error": "On alloys and other crystals with few anions or none in our tests, it missed measured formation enthalpies by 0.05 eV per atom and volumes by 1.5% on average. Its competing phases and elements may have used any of our builds. Put on one zero, their energies agreed within 0.13 meV per atom in nine of ten, but about one magnetic run in fifty ended in another state."}, "notes": ["A learned potential took the relaxation's first steps, and DFT finished it. No distortion of lower symmetry was looked for, except any that an order of spins or orbitals brings, so the crystal may be unstable against one.", "The values with spin–orbit coupling rest on a further run, with no atom moved. All the others leave it out.", "The hull is built from a list of measured and predicted phases of these elements, in the same method. Most of those were relaxed by a learned potential and then loosely by DFT, which in a few left the potential's cell as it was.", "In our tests the cohesive energies of 22 transition metals missed by 0.4 eV per atom on average, and a compound carries its elements' errors in proportion.", "The states at the Fermi level are averaged over about 0.1 eV.", "A label such as Al1 counts that element's sites, in the structure's order.", "The formation energy is relative to fcc Ca, fcc Ir and fcc Al.", "Our list of phases has no other structure of this formula, so none was compared."], "values": {"formation_energy_eV_per_atom": -0.557, "energy_above_hull_meV_per_atom": 62, "cohesive_energy_eV_per_atom": 4.61, "band_gap_eV": 0.0, "states_at_fermi_level_per_eV_per_atom": 0.14, "unenhanced_sommerfeld_coefficient_mJ_per_K2_per_mol_of_atoms": 0.33, "density_g_per_cm3": 4.93, "volume_Å3_per_atom": 18.73, "magnetic_order": "none", "formation_energy_with_spin_orbit_eV_per_atom": -0.552, "band_gap_with_spin_orbit_eV": 0.0, "states_at_fermi_level_with_spin_orbit_per_eV_per_atom": 0.14, "dimensions_of_bonding": 3, "is_polar": false, "nearest_neighbours_Å": {"Ir–Al": 2.34, "Ca–Al": 3.54}, "neighbours": {"Ca": "12 Al at 3.54 Å and 2 Ca at 3.94 Å", "Ir": "9 Al (3 at 2.34 and 6 at 2.63 Å) [tricapped trigonal prism]", "Al1": "2 Ir at 2.34 Å (180° apart) and 8 Al at 2.88 Å", "Al2": "2 Ir at 2.63 Å, 8 Al (4 at 2.88, 2 at 2.94 and 2 at 3.02 Å) and 2 Ca at 3.54 Å"}, "shortest_distances_of_other_pairs_Å": {"Ir–Ir": 3.94}, "lowest_mixture_of_other_formulas": [{"formula": "CaIr2Al10", "space_group": "Cmcm", "share_of_atoms": 0.812, "formation_energy_eV_per_atom": -0.58, "structure_is_from": "Alexandria"}, {"formula": "Ca2Ir3Al9", "space_group": "Cmcm", "share_of_atoms": 0.146, "formation_energy_eV_per_atom": -0.805}, {"formula": "IrAl3", "space_group": "P6_3/mmc", "share_of_atoms": 0.042, "formation_energy_eV_per_atom": -0.742, "structure_is_from": "the Materials Project"}], "energy_above_that_mixture_meV_per_atom": 62}, "structure": {"cell": {"a": 8.121, "c": 3.936}, "sites": [["Ca", "1a", 0, 0, 0], ["Ir", "2c", "1/3", "2/3", 0], ["Al", "3f", 0.5, 0, 0], ["Al", "6m", 0.2093, 0.4186, 0.5]], "relaxed_in": "r²SCAN", "before_relaxation": {"source": "a calculated one from the Alexandria database", "space_group": "P6/mmm", "cell": {"a": 8.203, "c": 3.89}, "sites": [["Ca", "1a", 0, 0, 0], ["Ir", "2c", "1/3", "2/3", 0], ["Al", "3f", 0.5, 0, 0], ["Al", "6m", 0.2066, 0.4132, 0.5]]}}, "notes_on_the_results": {"notes": ["The relaxed crystal is itself among the listed phases, one built by analogy with a form of CaCo₂Al₉.", "No moments survive from a start with parallel spins."]}, "run_times": {"relaxation_and_ground_state": ["The learned potential PET-MAD, first guess at the structure, which DFT may not use (12 atoms): 13 s on 4 vCPUs (Intel Xeon).", "r²SCAN single point, 3 runs (12 atoms): from 5 s (225 k-points, light settings) to 20 s (225 k-points, spin-polarised, light settings) on 4 vCPUs (Intel Xeon), summing to 42 s.", "r²SCAN relaxation, 2 runs (12 atoms): 9 s (250 k-points, 6 steps) and 9 s (468 k-points, 3 steps) on 16 vCPUs (Intel Xeon).", "r²SCAN single point with band energies (12 atoms, 250 k-points, bands at 108 k-points): 9 s on 16 vCPUs (Intel Xeon).", "r²SCAN single point with density of states (12 atoms, 128 k-points, 1,024-point k-mesh for the density of states): 13 s on 4 vCPUs (Intel Xeon).", "r²SCAN+SOC single point with density of states (12 atoms, 128 k-points, 1,024-point k-mesh for the density of states): 27 s on 16 vCPUs (Intel Xeon).", "Together these used 19 vCPU-minutes."]}}